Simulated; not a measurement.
{"formula": "Mg3MoO6", "space_group": "R-3", "property": "large polarons", "method": {"name": "r²SCAN, by Fröhlich's model and Feynman's solution of it, from the band masses, the Born charges and the vibrations at Γ", "program": "dft", "known_error": "In our tests on six simple semiconductors and halides, the electrons' coupling lay within 20% of the value that follows from measurements in five (listed by Devreese, arXiv:cond-mat/0004497) and was half of it in CuCl (whose measured phonon we took from memory), and holes, edges of d or f bands and compounds of Pb, Bi or Po weren't tested."}, "notes": ["Masses are in electron masses, at the polar phonons' energy from each band edge, and α is the Fröhlich coupling. The model leaves out short-range forces, which can trap a carrier whatever its α.", "Here k is in the reciprocal vectors of the cell that is given.", "The remaining notes are on the crystal's structure and ground state.", "The gap in r²SCAN is typically 20 to 30% too narrow, by our tests."], "caution": "The crystal's structure or ground state is in some doubt; see the notes after the results.", "structure": {"cell": {"a": 8.607, "c": 10.115}, "sites": [["Mg", "18f", 0.0429, 0.2701, 0.2063], ["Mo", "3a", 0, 0, 0], ["Mo", "3b", 0, 0, 0.5], ["O", "18f", 0.0214, 0.1865, 0.8861], ["O", "18f", 0.0241, 0.1975, 0.3971]], "relaxed_in": "r²SCAN", "starting_structure": "a calculated one from the Alexandria database"}, "values": {"electron_frohlich_coupling": 5.09, "electron_polaron_binding_meV": 411, "electron_polaron_mass_m_e": null, "hole_frohlich_coupling": 8.22, "hole_polaron_binding_meV": null, "hole_polaron_mass_m_e": null, "mean_longitudinal_polar_phonon_meV": 75}, "ground_state": {"method": "r²SCAN", "program": "dft", "energy_above_hull_meV_per_atom": 61, "magnetic_order": "none"}, "notes_on_the_results": {"notes": ["ε∞ is 4.29 and ε₀ is 27.1, and 1/ε∞ − 1/ε₀, as a mean over directions, is 0.195. The longitudinal polar modes that screen most lie between 38 and 100 meV.", "Electrons, at the zone-boundary point k = (0.5, 0.5, 0): the conductivity mass is 3.6, and α uses ⟨√m⟩² = 3.5. Summed over the polar modes, α is 5.09, and with a mean phonon of 75 meV the length √(ħ/2mω) is 3.8 Å. The polaron is bound by 411 meV, and its mass is 23. With the band's anisotropy, the coupling adds to the polaron's mass, to first order, as α = 6.68 would in a round band. By direction and band, the masses run from about 1.3 to 19 or more, so one mass stands for them only roughly. The polaron's mass counts as no value, since at so strong a coupling it rises steeply with any error in α, and the carrier may trap itself. Many carriers would lie further from the edge than the band was followed, so the conductivity mass and the polaron's mass are rough.", "Holes, at the zone-boundary point k = (0, 1, 0.5): the conductivity mass is 12, and α uses ⟨√m⟩² = 9.2. Summed over the polar modes, α is 8.22, and with a mean phonon of 75 meV the length √(ħ/2mω) is 2.3 Å. The polaron is bound by 754 meV, and its mass is 460. The polaron's binding and mass count as no value, since so strongly coupled a carrier may well trap itself and hop, which a large polaron's model doesn't describe. Many carriers would lie further from the edge than the band was followed, so the conductivity mass and the polaron's mass are rough.", "Each band within 0.12 eV of an edge is calculated out to 0.4 Å⁻¹ from it, and interpolated smoothly between the calculated directions. The conductivity mass is from the carriers' mean squared speed in those bands, by Boltzmann's weights. Their kT is set to two fifths of the phonons' energy, so that a parabolic band's current would be carried at that energy.", "For the coupling and the range of masses, a band is taken as a parabola in each direction, which understates α and the polaron's mass where it flattens further out. Where it doesn't reach the phonons' energy, the parabola is fitted where it comes nearest to that, and is rough. In the coupling, a split-off band counts by its Boltzmann factor at 300 K, or is left out if it's over 0.04 eV away and flat in some direction. A polaron's mass is the conductivity mass times the factor that Feynman's whole solution gives for the ellipsoid that best fits its band.", "The remaining notes are on the crystal's structure and ground state.", "Another structure of this formula, one from Alexandria in space group R3, lies 17 meV per atom below the crystal."]}, "run_times": {"this_property": ["r²SCAN DFPT Γ-point phonons, permittivity and Born charges with their ground state (20 atoms, 81 k-points, further k-points of its own for the field's response): 44 s on 16 vCPUs (AMD EPYC).", "r²SCAN single point with band energies, 2 runs (20 atoms, 54 k-points): 7 s (bands at 189 k-points) and 9 s (bands at 77 k-points) on 16 vCPUs (AMD EPYC).", "Together these used 16 vCPU-minutes."]}}